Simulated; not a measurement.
{"formula": "Ge5F12", "space_group": "P2_1/c", "property": "relaxed structure and formation energy", "method": {"name": "r²SCAN+rVV10", "program": "dft", "known_error": "On layered crystals in our tests, it missed measured formation enthalpies by 0.08 eV per atom and volumes by 1.9% on average; but in 131 F-rich crystals, r²SCAN+rVV10, mostly without a U, made every volume smaller than the measured one, by 6% on average. Its competing phases and elements may have used any of our builds. Put on one zero, their energies agreed within 0.13 meV per atom in nine of ten, but about one magnetic run in fifty ended in another state."}, "notes": ["A learned potential took the relaxation's first steps, and DFT finished it. No distortion of lower symmetry was looked for, except any that an order of spins or orbitals brings, so the crystal may be unstable against one.", "The hull is built from a list of measured and predicted phases of these elements, in the same method. Most of those were relaxed by a learned potential and then loosely by DFT, which in a few left the potential's cell as it was.", "A label such as Ge1 counts that element's sites, in the structure's order.", "The formation energy is relative to diamond Ge and F₂ molecules.", "Our list of phases has no other structure of this formula, so none was compared.", "The gap of a halide in r²SCAN+rVV10 is typically 25 to 35% too narrow, by our tests."], "caution": "Some of these results are doubtful; see the notes after them.", "structure": {"cell": {"a": 8.325, "b": 7.559, "c": 7.678, "beta": 93.79}, "sites": [["Ge", "2a", 0, 0, 0], ["Ge", "4e", 0.2014, 0.0624, 0.62], ["Ge", "4e", 0.3981, 0.6368, 0.6718], ["F", "4e", 0.0471, 0.1343, 0.1836], ["F", "4e", 0.1394, 0.6661, 0.5887], ["F", "4e", 0.1654, 0.1035, 0.8895], ["F", "4e", 0.3347, 0.5617, 0.8809], ["F", "4e", 0.3482, 0.6204, 0.2339], ["F", "4e", 0.3744, 0.2113, 0.6608]], "relaxed_in": "r²SCAN+rVV10", "before_relaxation": {"source": "a measured one from the Crystallography Open Database", "space_group": "P2_1/c", "cell": {"a": 8.536, "b": 7.57, "c": 7.969, "beta": 93.03}, "sites": [["Ge", "2a", 0, 0, 0], ["Ge", "4e", 0.2024, 0.0561, 0.6237], ["Ge", "4e", 0.3905, 0.6278, 0.679], ["F", "4e", 0.035, 0.15, 0.158], ["F", "4e", 0.14, 0.65, 0.599], ["F", "4e", 0.153, 0.086, 0.89], ["F", "4e", 0.337, 0.57, 0.889], ["F", "4e", 0.341, 0.628, 0.232], ["F", "4e", 0.367, 0.203, 0.66]]}}, "values": {"formation_energy_eV_per_atom": -2.347, "energy_above_hull_meV_per_atom": 6, "cohesive_energy_eV_per_atom": 4.17, "band_gap_eV": 4.95, "gap_is_direct": false, "least_direct_gap_eV": 5.01, "density_g_per_cm3": 4.07, "volume_Å3_per_atom": 14.18, "magnetic_order": "none", "dimensions_of_bonding": 3, "is_polar": false, "nearest_neighbours_Å": {"Ge–F": 1.76}, "neighbours": {"Ge1": "6 F (2 at 1.76, 2 at 1.81 and 2 at 1.84 Å) [GeF₆ octahedron]", "Ge2": "4 F (3 at 1.84 to 2.13 and 1 at 2.40 Å) [GeF₄, all to one side, with angles of 76 to 154°; 1 more F at 2.69 Å]", "Ge3": "4 F (2 at 1.81 to 1.95 and 2 at 2.22 to 2.29 Å, the nearest two 90° apart) [GeF₄, all to one side, with angles of 76 to 153°]", "F1": "1 Ge at 1.76 Å", "F2, F3 and F6": "2 Ge (1 at 1.81 to 1.84 and 1 at 2.13 to 2.29 Å) (123 to 129° apart)", "F4": "2 Ge at 1.81 and 2.40 Å (168° apart)", "F5": "2 Ge at 1.95 and 2.01 Å (133° apart)"}, "shortest_distances_of_other_pairs_Å": {"Ge–Ge": 3.49}, "lowest_mixture_of_other_formulas": [{"formula": "Ge3F8", "space_group": "P2_1/c", "share_of_atoms": 0.971, "formation_energy_eV_per_atom": -2.425, "structure_is_from": "the Materials Project"}, {"formula": "Ge", "share_of_atoms": 0.029}], "energy_above_that_mixture_meV_per_atom": 6}, "measured": ["Measured at an unlisted temperature: a = 8.536 Å, b = 7.570 Å, c = 7.969 Å and β = 93.03° (Taylor and Wilson, Journal of the American Chemical Society 95, 1834, 1973; COD 4123956). The relaxed volume is 6.2% smaller. In the measured cell, the relaxed fractional coordinates put every atom within 0.26 Å of its measured place. One Ge atom's 6 nearest F in the measured crystal lie at a mean of 1.75 Å, and in the relaxed one the same atoms lie at a mean of 1.80 Å. Either the calculation or the measurement may be at fault, since published coordinates are often much less sure than the cell.", "Measured: volume 15.12 Å³/atom (diffraction)."], "notes_on_the_results": {"notes": ["Its volume ends 6% smaller than in the measured structure from which it began, which is beyond the usual error.", "Through its 6 F, Ge1 shares corners with 4 Ge (Ge–F–Ge 123 to 129°). Through their 4 F, Ge2 and Ge3 each share corners with 4 Ge (Ge–F–Ge 123 to 168°).", "The strongest bonds, judged by their lengths, form a three-dimensional network, which would be layers without the Ge–F bonds of 2.29 Å or more.", "The relaxed crystal is itself among the listed phases, one from the Materials Project, and the Materials Project or the COD lists a sample in its space group.", "No moments survive from a start with parallel spins.", "The band gap is indirect, from a point near k = (0.41, 0, −0.51) to a point near k = (0.2, 0.41, −0.51). The least direct gap lies at a point near k = (0.32, 0.35, 0.47). Here k is in the reciprocal axes of the conventional cell."]}, "run_times": {"relaxation_and_ground_state": ["The learned potential PET-MAD, first guess at the structure, which DFT may not use (34 atoms): 13 s on 4 vCPUs (AMD EPYC).", "r²SCAN+rVV10 single point (34 atoms, 3×3×3 k-mesh, spin-polarised): 15 s on 16 vCPUs (AMD EPYC).", "r²SCAN+rVV10 relaxation, 2 runs (34 atoms): 20 s (90 k-points, 2 steps) and 23 s (3×3×3 k-mesh, 12 steps) on 16 vCPUs (AMD EPYC).", "r²SCAN+rVV10 single point with band energies, 4 runs (34 atoms, 3×3×3 k-mesh): from 10 s (bands at 15 k-points) to 18 s (bands at 59 k-points) on 16 vCPUs (AMD EPYC), summing to 62 s.", "Together these used 33 vCPU-minutes."]}}